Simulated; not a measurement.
{"formula": "La3NiSn7", "space_group": "Amm2", "property": "orbital make-up of the electronic states", "method": {"name": "r²SCAN, with Löwdin's projections of the states", "program": "our DFT code", "known_error": "In our tests on 61 crystals, our DFT code and VASP agreed within 0.05 eV on a centre and 1 point on a share nine times in ten, but another choice of orbitals often changes a share by 10 to 60% of itself, and typically moves a centre by 0.1 eV, or by 0.3 for an early metal's d and 0.7 for a metal's p."}, "notes": ["Our DFT code projects the states on free atoms' orbitals, made orthogonal by Löwdin's method, and our own script averages over energy, so counts and shares are approximate.", "A shell's centre is the mean energy of the middle 80% of its filled states, over all its element's atoms, and its marks are the means around their 10% and 90% points. Its count includes its share of the bonds, so a formally empty shell has one too.", "Energies are from the Fermi level, and states are counted down to −12 eV, or −17 for La 5d, Sn 5s and Sn 5p. A shell may have gaps between its marks, so its centre is a mean and needn't be a level. Weight in a distant band can pull a mark far out, and the centre too.", "Densities of states are of both spins, and are converged to about 5%, except beside narrow peaks and in dips. Those at the Fermi level are averaged over about 0.1 eV, so beside a steep edge they take in its tail.", "The rest of the states lies in shells that aren't named, such as most elements' outer s, or in no orbital, as between the atoms. Most metals' empty p shells aren't projected on, so their neighbours' counts and shares take in part of that weight.", "The d shell of La is wide enough to take in part of the neighbours' states, so its weight in the filled states and at the Fermi level can be too high.", "The f shell of La is empty in the free atom, so its count is mixed in from other states, and its weight in the filled states and at the Fermi level depends much on the projection.", "These states are calculated without spin–orbit coupling, which would split Sn 5p."], "values": {"filled_shells": {"La 5d": {"electrons_per_atom": 2.3, "centre_eV": -2.32, "lower_mark_eV": -7.2, "upper_mark_eV": -0.5}, "La 4f": {"electrons_per_atom": 0.2, "centre_eV": -1.42, "lower_mark_eV": -4.8, "upper_mark_eV": -0.2}, "Ni 3d": {"electrons_per_atom": 8.9, "centre_eV": -2.11, "lower_mark_eV": -3.2, "upper_mark_eV": -1.0}, "Sn 5s": {"electrons_per_atom": 1.4, "centre_eV": -7.21, "lower_mark_eV": -9.3, "upper_mark_eV": -3.4}, "Sn 5p": {"electrons_per_atom": 2.5, "centre_eV": -2.54, "lower_mark_eV": -6.5, "upper_mark_eV": -0.7}}, "states_at_the_fermi_level_per_eV_per_atom": 0.41, "mean_states_per_eV_per_atom_in_ranges_from_the_fermi_level": {"−1.5 to 0 eV": 0.65, "−0.3 to 0 eV": 0.42, "0 to 0.3 eV": 0.37, "0 to 1.5 eV": 0.58}, "shares_at_the_fermi_level_percent": {"Sn 5p": 44, "La 5d": 29, "Ni 3d": 9, "Sn 5s": 7, "La 4f": 6, "the rest": 4}, "states_at_the_fermi_level_per_eV_per_atom_of_its_element": {"La 5d": 0.45, "La 4f": 0.096, "Ni 3d": 0.42, "Sn 5s": 0.048, "Sn 5p": 0.29}}, "structure": {"cell": {"a": 4.625, "b": 4.575, "c": 27.843}, "sites": [["La", "2a", 0, 0, 0], ["La", "2a", 0, 0, 0.3694], ["La", "2b", 0.5, 0, 0.6827], ["Ni", "2b", 0.5, 0, 0.5565], ["Sn", "2a", 0, 0, 0.1894], ["Sn", "2a", 0, 0, 0.5946], ["Sn", "2a", 0, 0, 0.777], ["Sn", "2b", 0.5, 0, 0.0943], ["Sn", "2b", 0.5, 0, 0.278], ["Sn", "2b", 0.5, 0, 0.466], ["Sn", "2b", 0.5, 0, 0.8998]], "relaxed_in": "r²SCAN", "starting_structure": "a calculated one, made by putting other elements into a structure from the Materials Project or the Crystallography Open Database and relaxing it with the learned potential PET-OMat"}, "ground_state": {"method": "r²SCAN", "program": "our DFT code", "energy_above_hull_meV_per_atom": 9, "magnetic_order": "none"}, "notes_on_the_results": {"notes": ["Within 1.5 eV of the Fermi level the density of states, per eV and atom and averaged over about 0.1 eV, is highest (1.07) at −1.20 eV. Within 1.5 eV of the Fermi level it is lowest (0.33) at +0.25 eV."]}, "run_times": {"this_property": ["Our DFT code, r²SCAN single point with density of states (11 atoms, 8×8×8 k-mesh, 3,150-point k-mesh for the density of states): 4.4 min on 16 vCPUs (Intel Xeon)."]}}